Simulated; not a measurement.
{"material": "amorphous Si₆Se₉₄", "nominal_atomic_percent": {"Se": 94.0, "Si": 6.0}, "how_its_cells_were_made": "A learned potential (a NEP) cooled 6 melts of about 100 atoms (starting temperature 1200 K) at 0.7 K/ps, under 0.3 GPa, and another, PET-MAD, annealed them. VASP, in r²SCAN+rVV10 without spin, then relaxed each glass's atoms and volume at 0 K. The melts were cooled under a load, which was chosen to bring six trial glasses near their measured densities. So fast a quench leaves more disorder than a real glass has, and the composition may really crystallise or unmix.", "cell": "Number 3 of 6. One cell's values scatter about the glass's.", "atoms_in_the_cell": {"Se": 94, "Si": 6}, "structure": {"method": "A learned potential's quench, last relaxed in r²SCAN+rVV10 by our DFT code.", "cubic_cell_side_angstrom": 14.485, "positions_angstrom": {"Se": [[11.69, 5.11, 6.43], [3.61, 11.16, 13.7], [4.97, 5.08, 5.81], [4.39, 9.96, 5.39], [6.83, 12.48, 6.35], [10.03, 9.9, 6.87], [0.07, 7.35, 2.05], [10.99, 6.38, 10.14], [8.27, 9.13, 3.6], [5.54, 3.73, 9.55], [1.94, 2.6, 1.81], [5.66, 2.62, 3.49], [14.08, 2.88, 13.22], [2.54, 9.24, 4.01], [13.83, 12.6, 1.36], [12.88, 12.18, 12.4], [13.24, 6.15, 10.89], [6.54, 2.41, 12.82], [2.3, 6.85, 11.77], [3.36, 12.06, 1.39], [5.58, 7.64, 10.11], [8.42, 12.55, 1.61], [13.51, 1.8, 8.71], [13.39, 7.92, 7.71], [3.21, 6.5, 6.33], [12.04, 2.88, 5.75], [9.91, 2.5, 2.37], [6.17, 7.12, 13.8], [13.86, 5.66, 7.35], [12.94, 8.68, 13.61], [3.95, 9.04, 2.18], [4.72, 1.13, 6.64], [3.28, 0.71, 10.03], [8.43, 1.2, 5.95], [13.22, 6.38, 13.23], [10.47, 12.94, 4.84], [3.76, 3.7, 4.26], [14.39, 11.81, 3.39], [8.44, 12.07, 12.51], [9.02, 3.17, 10.75], [8.83, 8.83, 1.37], [8.01, 3.26, 7.02], [2.15, 3.37, 7.93], [6.88, 9.27, 0.07], [10.58, 5.97, 2.74], [10.18, 3.53, 0.16], [12.16, 14.39, 1.84], [9.13, 7.78, 7.36], [13.24, 3.94, 2.89], [10.21, 13.03, 8.84], [1.09, 12.48, 7.88], [12.45, 12.31, 8.48], [7.47, 14.11, 2.99], [6.62, 13.28, 13.5], [12.6, 8.86, 2.38], [9.53, 5.71, 0.62], [3.63, 9.81, 7.58], [7.12, 7.11, 4.3], [7.28, 10.85, 9.18], [12.14, 1.95, 12.17], [5.82, 13.01, 4.26], [3.34, 12.01, 8.34], [14.38, 5.87, 3.76], [12.27, 0.03, 4.08], [11.46, 1.45, 7.52], [7.8, 0.79, 13.93], [0.36, 2.37, 3.56], [2.6, 5.6, 8.45], [0.11, 9.99, 10.27], [2.76, 5.75, 0.96], [6.95, 7.98, 6.47], [2.2, 12.46, 12.34], [1.74, 13.13, 4.24], [12.04, 8.53, 4.56], [4.53, 6.74, 2.14], [1.99, 0.77, 0.38], [3.4, 5.34, 13.2], [13.09, 0.51, 10.6], [0.65, 9.57, 13.99], [7.11, 6.62, 11.77], [10.23, 11.6, 3.05], [6.33, 3.87, 1.62], [13.97, 9.2, 5.86], [2.89, 2.38, 11.65], [3.91, 8.55, 11.39], [0.99, 14.13, 6.19], [10.4, 4.4, 9.12], [7.28, 10.33, 11.53], [4.04, 14.27, 1.06], [7.25, 0.29, 9.33], [9.11, 4.31, 3.58], [4.93, 2.86, 0.01], [0.83, 3.45, 11.3], [10.68, 9.82, 10.64]], "Si": [[4.1, 2.26, 8.55], [6.74, 0.15, 7.11], [12.58, 11.08, 10.4], [9.54, 10.85, 8.9], [7.49, 2.57, 9.17], [0.39, 11.06, 12.29]]}}, "density": {"method": "The volume that VASP's r²SCAN+rVV10 gave after the learned potential's quench.", "known_error": "It was about 4% under the measured density in 32 chalcogenide glasses and films.", "g_per_cm3": 4.15}, "thermal_conductivity": {"method": "Calculated by the harmonic theory of Allen and Feldman, in r²SCAN+rVV10 without spin, by our plane-wave PAW DFT code. That relaxed the cell's atoms again at its volume, to 0.003 eV/Å, and found its force constants by perturbation theory, at 300 eV and Γ. They were interpolated to 4×4×4 wavevectors, with the long-ranged forces of the Born charges. A mode's diffusivity sums its couplings to the others by the heat flux, and we gave that sum's delta function a Gaussian's standard deviation of 0.36 meV, which is four spacings of the lower half of the modes. The modes have Bose–Einstein statistics, and the structure is frozen at every temperature. Anharmonicity, the long free paths of sound waves, any electrons' heat and a film's interfaces are left out.", "known_error": "It usually reads low, and it failed its check on changes. For about 35 chalcogenide glasses and films at room temperature, it gave a median of about 0.75 of the measured value, and 0.6 to 1.15 for eight in ten. Most bulk selenides read about 0.7, as did Ge₂Sb₂Te₅, the best-measured film, while one laboratory's films and two Te-rich glasses mostly read high. It followed the changes among bulk Ge–Ga–Se glasses, but among like tellurides it did worse than assuming none. Other temperatures are unchecked, and many such glasses soften or crystallise below 600 K.", "at_300_k_w_per_m_k": 0.129, "along_x_y_and_z_at_300_k_w_per_m_k": [0.12, 0.133, 0.136], "by_temperature_w_per_m_k": {"100 K": 0.121, "150 K": 0.126, "200 K": 0.128, "250 K": 0.129, "300 K": 0.129, "400 K": 0.13, "500 K": 0.13, "600 K": 0.131}}, "dielectric_response": {"method": "Perturbation theory in r²SCAN+rVV10 by our DFT code, on one shifted k-point, with the ions' part from the harmonic modes at Γ. One soft mode can dominate that part in a cell.", "known_error": "These weren't checked against measurements, and defect levels in a quenched cell's gap can inflate them. In 99 chalcogenide cells the electronic constant was a median 6% above that of a method in VASP, and the static one 9%.", "electronic_dielectric_constant": 6.91, "static_dielectric_constant": 8.24, "mean_born_charges_e": {"Se": -0.15, "Si": 2.41}}, "run_times": ["r²SCAN+rVV10 relaxation, perturbation theory with a field and Allen–Feldman sums in our DFT code (100 atoms): 1,153 s on 16 vCPUs (AMD EPYC)."]}